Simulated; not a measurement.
{"material": "amorphous Al₀.₈Er₀.₂O₁.₅ on SiGe₃", "family": "amorphous insulators on silicon, germanium and other cubic channels", "design": {"channel": "SiGe3", "host": "Al", "guest": "Er", "share": 0.2, "nitrogen": 0}, "what": "one periodic stack of amorphous Al₀.₈Er₀.₂O₁.₅ and SiGe₃(001), with two interfaces", "formula": "Al45Er11Ge64O100Si24", "method": "A stack is periodic, with two abrupt interfaces on SiGe₃(001), and has no native oxide, interlayer, hydrogen or fixed charge. The insulator has just enough extra anions to take the electrons of the faces' cut bonds. The channel is an unstrained, ordered cell of eight atoms, and not a random alloy. The insulator was melted and quenched between the faces by the learned potential PET-MAD, with every mass set to 25 u, under restraints that keep the channel whole, its back bonds free of anions, the anions apart and the film unpolarised. Then r²SCAN relaxed it for up to about eight steps at one k-point, with the channel's inner planes held, and lined up the two sides by the potentials at their atoms. The insulator's edges are medians over 6 cells of the glass alone, which PET-MAD quenched and r²SCAN relaxed. They are from PBE0 with 1/ε∞ of exact exchange, in one snapshot of PET-MAD's zero-point and 300 K vibrations. The channel's edges are HSE06's at r²SCAN's lattice, with the valence edge raised as spin–orbit coupling raises r²SCAN's. The code is our DFT code, but for the channel's lattice and spin–orbit shift and the glass's ε∞, which are VASP's.", "check_against_measurements": {"summary": "This method failed its check, against internal photoemission from one group on 12 channels and photoemission from seven groups on silicon. Between channels, a change in the insulator's conduction edge over the channel's valence edge was 0.68 eV off (root mean square), where 0.5 was allowed and predicting no change gives 0.70. A change of insulator was 0.69 eV off for electrons, against 0.64, and 0.87 for holes, against 0.92. Without silica, both were about twice as far off as predicting no change. Against internal photoemission, the conduction edges of insulators other than silica lay 0.5 eV too low on silicon, on average, and 0.5 eV too high on germanium. Barriers for holes were 0.7 eV too high on average, and Al₂O₃'s and HfO₂'s on silicon 0.9 to 2.3 eV too high. Nine of the alloy channels weren't compared, SiGe among them. The channel's gap, which the barrier for electrons subtracts, is unchecked, as are the density, the permittivity and the bonds.", "properties": {}}, "known_limit": "Where our DFT code holds a lanthanide's 4f shell in the core, it uses pslibrary's PAW files with an added f projector. That projector was set by agreement with VASP, so a repeat in VASP isn't wholly independent.", "caveats": ["The potential feels no long-range field, and it sets where the ions near the interface end up, and so the interface's dipole. Melting eight pairs again in r²SCAN moved their mean barriers by up to 0.7 eV, and the standard errors leave that out.", "A stack has a gap if r²SCAN gives it over 0.3 eV at its one k-point. The others are averaged in, and the mean is unsound if they are the majority.", "The learned potential treated Er as Y. DFT has Er with its 4f shell in the core, so the edges leave out any 4f levels.", "By our own rule, a cell is partly crystallised if its cations' strongest Bragg peak is over half a perfect crystal's. Glassy ones have 0.15 to 0.4 of it, and some lie between.", "The hybrid's gaps of these glasses can miss those of real films by about 2 eV either way. Silica's is 9.9 eV against a measured 8.9 (Afanas'ev and Stesmans, 2000)."], "this_stack": {"electron_barrier_ev": 2.073, "hole_barrier_ev": 3.943, "r2scan_gap_at_one_k_point_ev": 1.181}, "mean_of_all_stacks": {"electron_barrier_ev": 2.297, "hole_barrier_ev": 3.719, "percent_with_a_gap": 90.0}, "partly_crystallised": false, "strongest_bragg_peak_of_the_cations": 0.208, "mean_atom_of_the_channel_faces": {"bonds_to_insulator_anions": 2.0, "bonds_to_insulator_cations": 0.0, "bonds_along_the_face": 0.0, "share_with_under_four_bonds": 0.0}, "largest_force_left_ev_angstrom": 0.165, "quench_ps": 14.1, "structure_from_learned_potential": {"lattice_angstrom": [[11.229, 0.0, 0.0], [0.0, 11.229, 0.0], [0.0, 0.0, 31.764]], "sites_fractional": [["Ge", 0.9836, 0.9628, 0.4466], ["Ge", 0.265, 0.2587, 0.4395], ["Ge", 0.0486, 0.5364, 0.4455], ["Ge", 0.2578, 0.7593, 0.4472], ["Ge", 0.5384, 0.0261, 0.433], ["Ge", 0.733, 0.2401, 0.4342], ["Ge", 0.4862, 0.4669, 0.4392], ["Ge", 0.7572, 0.7648, 0.4423], ["Ge", 0.3755, 0.1211, 0.3951], ["Ge", 0.3825, 0.6274, 0.4011], ["Ge", 0.8832, 0.1181, 0.4001], ["Ge", 0.879, 0.6209, 0.4024], ["Si", 0.1345, 0.386, 0.3982], ["Si", 0.1315, 0.8763, 0.3989], ["Si", 0.624, 0.374, 0.3911], ["Si", 0.6425, 0.8818, 0.3925], ["Si", 0.2478, 0.9982, 0.354], ["Si", 0.2554, 0.5055, 0.3545], ["Si", 0.7605, 0.005, 0.3519], ["Si", 0.7538, 0.5022, 0.3547], ["Ge", 0.0049, 0.2552, 0.3566], ["Ge", 0.0019, 0.7496, 0.3559], ["Ge", 0.4971, 0.2495, 0.3512], ["Ge", 0.5054, 0.7546, 0.3551], ["Ge", 0.1264, 0.1236, 0.3093], ["Ge", 0.3736, 0.3764, 0.3093], ["Ge", 0.1264, 0.6236, 0.3093], ["Ge", 0.3736, 0.8764, 0.3093], ["Ge", 0.6264, 0.1236, 0.3093], ["Ge", 0.8736, 0.3764, 0.3093], ["Ge", 0.6264, 0.6236, 0.3093], ["Ge", 0.8736, 0.8764, 0.3093], ["Ge", 0.0014, 0.9986, 0.2641], ["Ge", 0.2486, 0.2514, 0.2641], ["Ge", 0.0014, 0.4986, 0.2641], ["Ge", 0.2486, 0.7514, 0.2641], ["Ge", 0.5014, 0.9986, 0.2641], ["Ge", 0.7486, 0.2514, 0.2641], ["Ge", 0.5014, 0.4986, 0.2641], ["Ge", 0.7486, 0.7514, 0.2641], ["Ge", 0.3736, 0.1236, 0.22], ["Ge", 0.3736, 0.6236, 0.22], ["Ge", 0.8736, 0.1236, 0.22], ["Ge", 0.8736, 0.6236, 0.22], ["Si", 0.1264, 0.3764, 0.22], ["Si", 0.1264, 0.8764, 0.22], ["Si", 0.6264, 0.3764, 0.22], ["Si", 0.6264, 0.8764, 0.22], ["Si", 0.2486, 0.9986, 0.1768], ["Si", 0.2486, 0.4986, 0.1768], ["Si", 0.7486, 0.9986, 0.1768], ["Si", 0.7486, 0.4986, 0.1768], ["Ge", 0.0014, 0.2514, 0.1768], ["Ge", 0.0014, 0.7514, 0.1768], ["Ge", 0.5014, 0.2514, 0.1768], ["Ge", 0.5014, 0.7514, 0.1768], ["Ge", 0.1264, 0.1236, 0.1326], ["Ge", 0.3736, 0.3764, 0.1326], ["Ge", 0.1264, 0.6236, 0.1326], ["Ge", 0.3736, 0.8764, 0.1326], ["Ge", 0.6264, 0.1236, 0.1326], ["Ge", 0.8736, 0.3764, 0.1326], ["Ge", 0.6264, 0.6236, 0.1326], ["Ge", 0.8736, 0.8764, 0.1326], ["Ge", 0.9979, 0.0036, 0.0879], ["Ge", 0.2541, 0.2522, 0.0845], ["Ge", 0.0077, 0.4972, 0.0852], ["Ge", 0.252, 0.7494, 0.0859], ["Ge", 0.5002, 0.9995, 0.0851], ["Ge", 0.7483, 0.2544, 0.0854], ["Ge", 0.5054, 0.5008, 0.0861], ["Ge", 0.7507, 0.7468, 0.0906], ["Ge", 0.3762, 0.1217, 0.0367], ["Ge", 0.3855, 0.631, 0.0406], ["Ge", 0.8757, 0.1301, 0.0416], ["Ge", 0.8695, 0.6228, 0.0455], ["Si", 0.1496, 0.3943, 0.039], ["Si", 0.126, 0.8803, 0.0459], ["Si", 0.6366, 0.3878, 0.0398], ["Si", 0.6347, 0.8703, 0.0471], ["Si", 0.2127, 0.0185, 0.9997], ["Si", 0.3046, 0.4968, 0.9903], ["Si", 0.7734, 0.9692, 0.0063], ["Si", 0.7381, 0.5367, 0.9948], ["Ge", 0.0264, 0.2524, 0.0029], ["Ge", 0.9801, 0.7706, 0.0053], ["Ge", 0.4975, 0.2744, 0.9971], ["Ge", 0.5298, 0.7442, 0.9953], ["O", 0.7316, 0.703, 0.5692], ["O", 0.3262, 0.9125, 0.6855], ["O", 0.5811, 0.5412, 0.5647], ["O", 0.724, 0.1362, 0.7385], ["Al", 0.565, 0.8744, 0.8995], ["Al", 0.0412, 0.3245, 0.9027], ["O", 0.7446, 0.9999, 0.6638], ["O", 0.6968, 0.0565, 0.5749], ["O", 0.6506, 0.2528, 0.8551], ["O", 0.3756, 0.3621, 0.4555], ["O", 0.8776, 0.8836, 0.9864], ["O", 0.3276, 0.8928, 0.7822], ["Al", 0.1306, 0.4228, 0.7719], ["O", 0.1234, 0.1282, 0.9898], ["O", 0.8033, 0.1414, 0.9162], ["O", 0.2442, 0.772, 0.5995], ["O", 0.1096, 0.6043, 0.6558], ["O", 0.5382, 0.3412, 0.6259], ["Al", 0.1871, 0.369, 0.5992], ["O", 0.8309, 0.4949, 0.5414], ["O", 0.9497, 0.1009, 0.7656], ["Al", 0.3423, 0.3073, 0.8878], ["O", 0.0318, 0.4623, 0.4931], ["O", 0.1704, 0.0597, 0.7246], ["Al", 0.8012, 0.2223, 0.8669], ["O", 0.9482, 0.1202, 0.6118], ["Al", 0.4628, 0.9956, 0.677], ["O", 0.0028, 0.6789, 0.5498], ["O", 0.829, 0.4957, 0.6971], ["O", 0.7112, 0.8395, 0.8918], ["Al", 0.9377, 0.0649, 0.8987], ["Al", 0.1147, 0.1324, 0.7705], ["O", 0.816, 0.3666, 0.7723], ["O", 0.2876, 0.4923, 0.6036], ["Al", 0.79, 0.6347, 0.672], ["O", 0.5637, 0.9625, 0.7189], ["Al", 0.2349, 0.9148, 0.7315], ["Er", 0.0646, 0.1541, 0.6745], ["O", 0.3964, 0.0538, 0.5444], ["O", 0.0514, 0.9839, 0.4969], ["O", 0.196, 0.3674, 0.8787], ["O", 0.0962, 0.9855, 0.8034], ["Er", 0.1333, 0.8257, 0.5397], ["O", 0.8797, 0.0963, 0.8464], ["Al", 0.2329, 0.6274, 0.625], ["O", 0.6215, 0.7916, 0.787], ["Al", 0.8519, 0.8181, 0.8754], ["Al", 0.5437, 0.1282, 0.8513], ["O", 0.6508, 0.3265, 0.6983], ["O", 0.4182, 0.2218, 0.8462], ["O", 0.8243, 0.5264, 0.9544], ["Al", 0.6552, 0.1144, 0.9354], ["Al", 0.3535, 0.8199, 0.6384], ["O", 0.4728, 0.1422, 0.6601], ["Al", 0.7572, 0.1485, 0.6834], ["O", 0.8839, 0.2258, 0.5441], ["O", 0.2214, 0.6534, 0.8719], ["O", 0.5385, 0.4993, 0.4897], ["O", 0.3614, 0.6721, 0.6566], ["O", 0.2251, 0.1939, 0.4893], ["Er", 0.0585, 0.1382, 0.5414], ["Al", 0.378, 0.2533, 0.79], ["O", 0.1387, 0.6625, 0.4659], ["O", 0.2118, 0.2355, 0.5705], ["O", 0.9329, 0.7013, 0.6986], ["Al", 0.6101, 0.6811, 0.5321], ["Al", 0.9393, 0.5961, 0.9274], ["O", 0.9076, 0.332, 0.8675], ["Er", 0.6707, 0.8821, 0.603], ["Er", 0.8678, 0.506, 0.8318], ["O", 0.8684, 0.8675, 0.8207], ["O", 0.7996, 0.3368, 0.4698], ["O", 0.2943, 0.8245, 0.5], ["Al", 0.4676, 0.8084, 0.8053], ["Er", 0.5418, 0.1758, 0.589], ["O", 0.4658, 0.8148, 0.8609], ["O", 0.6284, 0.1382, 0.4579], ["O", 0.217, 0.9596, 0.9516], ["O", 0.2956, 0.5777, 0.9486], ["O", 0.4935, 0.7849, 0.9411], ["Al", 0.5414, 0.4081, 0.5346], ["O", 0.4323, 0.2998, 0.5446], ["Er", 0.9712, 0.4467, 0.6474], ["Al", 0.6261, 0.6188, 0.7941], ["O", 0.2379, 0.9682, 0.8727], ["O", 0.719, 0.2088, 0.6332], ["Al", 0.884, 0.7213, 0.5819], ["Al", 0.2135, 0.0828, 0.9122], ["O", 0.1006, 0.9745, 0.5801], ["Al", 0.0853, 0.6528, 0.7078], ["Al", 0.2475, 0.9922, 0.8188], ["Al", 0.4919, 0.2758, 0.6916], ["O", 0.5776, 0.2385, 0.9513], ["O", 0.4851, 0.9317, 0.4709], ["O", 0.5559, 0.0442, 0.8062], ["O", 0.4435, 0.4333, 0.8805], ["Al", 0.98, 0.9668, 0.6154], ["O", 0.4854, 0.9062, 0.631], ["O", 0.6594, 0.3101, 0.5462], ["O", 0.6118, 0.5392, 0.746], ["O", 0.8788, 0.8677, 0.5957], ["O", 0.8949, 0.2297, 0.6938], ["O", 0.9701, 0.9114, 0.8967], ["O", 0.7926, 0.6442, 0.7896], ["Al", 0.4289, 0.9097, 0.5202], ["O", 0.0584, 0.2845, 0.7562], ["O", 0.2572, 0.1397, 0.7975], ["O", 0.5237, 0.8085, 0.5482], ["O", 0.4571, 0.6484, 0.8], ["O", 0.4171, 0.4133, 0.6934], ["O", 0.497, 0.37, 0.7927], ["O", 0.6736, 0.7064, 0.483], ["O", 0.8717, 0.8598, 0.4637], ["O", 0.0261, 0.7081, 0.9546], ["Al", 0.9651, 0.8519, 0.708], ["Al", 0.9408, 0.0029, 0.8084], ["O", 0.6638, 0.5405, 0.6431], ["Al", 0.145, 0.515, 0.865], ["O", 0.0671, 0.4931, 0.8169], ["O", 0.2764, 0.3733, 0.7797], ["O", 0.655, 0.5147, 0.8377], ["Al", 0.988, 0.5206, 0.5409], ["O", 0.0323, 0.4942, 0.9029], ["O", 0.9004, 0.67, 0.8795], ["O", 0.0699, 0.1493, 0.9003], ["Al", 0.5814, 0.0901, 0.7551], ["Er", 0.4059, 0.5036, 0.7539], ["Er", 0.4692, 0.5167, 0.6357], ["O", 0.5662, 0.0381, 0.8963], ["O", 0.6257, 0.6202, 0.9816], ["O", 0.3898, 0.3836, 0.9791], ["O", 0.1506, 0.5437, 0.7378], ["O", 0.0577, 0.445, 0.5817], ["O", 0.1169, 0.807, 0.7254], ["O", 0.8266, 0.8777, 0.7379], ["Al", 0.7423, 0.536, 0.5901], ["Al", 0.3246, 0.1944, 0.5331], ["O", 0.1255, 0.3172, 0.6476], ["O", 0.7028, 0.7673, 0.6708], ["O", 0.8711, 0.6154, 0.6219], ["Al", 0.6874, 0.3668, 0.6444], ["Al", 0.7036, 0.8961, 0.7014], ["Er", 0.4096, 0.6281, 0.8939], ["Al", 0.7233, 0.4353, 0.733], ["Al", 0.7785, 0.7965, 0.7836], ["Al", 0.5584, 0.3902, 0.8429], ["O", 0.3154, 0.1904, 0.9216], ["O", 0.9919, 0.3129, 0.9547], ["O", 0.8104, 0.3973, 0.6121], ["O", 0.6759, 0.0049, 0.9717], ["Al", 0.8898, 0.2411, 0.7507], ["O", 0.0038, 0.9546, 0.6693], ["Er", 0.1438, 0.812, 0.9074], ["Al", 0.7981, 0.3452, 0.524], ["Al", 0.8084, 0.1644, 0.5891], ["O", 0.4623, 0.1916, 0.7419]]}, "structure_after_r2scan": {"lattice_angstrom": [[11.229, 0.0, 0.0], [0.0, 11.229, 0.0], [0.0, 0.0, 31.764]], "sites_fractional": [["Ge", 0.9754, 0.9607, 0.4457], ["Ge", 0.2759, 0.2695, 0.4398], ["Ge", 0.0321, 0.5331, 0.4451], ["Ge", 0.2352, 0.7543, 0.4472], ["Ge", 0.5248, 0.0204, 0.4332], ["Ge", 0.7228, 0.2306, 0.4356], ["Ge", 0.486, 0.4809, 0.4426], ["Ge", 0.7508, 0.7662, 0.4387], ["Ge", 0.3741, 0.1272, 0.3944], ["Ge", 0.3744, 0.6314, 0.4029], ["Ge", 0.8776, 0.1183, 0.4008], ["Ge", 0.8721, 0.621, 0.4008], ["Si", 0.1363, 0.39, 0.4], ["Si", 0.125, 0.8784, 0.3986], ["Si", 0.6233, 0.3775, 0.3949], ["Si", 0.6347, 0.884, 0.392], ["Si", 0.2472, 0.9997, 0.3538], ["Si", 0.2547, 0.5056, 0.3544], ["Si", 0.7579, 0.0039, 0.3517], ["Si", 0.751, 0.4997, 0.3542], ["Ge", 0.0056, 0.2548, 0.3574], ["Ge", 0.0002, 0.7485, 0.3551], ["Ge", 0.4999, 0.2538, 0.3516], ["Ge", 0.5021, 0.7531, 0.3548], ["Ge", 0.1264, 0.1236, 0.3093], ["Ge", 0.3736, 0.3764, 0.3093], ["Ge", 0.1264, 0.6236, 0.3093], ["Ge", 0.3736, 0.8764, 0.3093], ["Ge", 0.6264, 0.1236, 0.3093], ["Ge", 0.8736, 0.3764, 0.3093], ["Ge", 0.6264, 0.6236, 0.3093], ["Ge", 0.8736, 0.8764, 0.3093], ["Ge", 0.0014, 0.9986, 0.2641], ["Ge", 0.2486, 0.2514, 0.2641], ["Ge", 0.0014, 0.4986, 0.2641], ["Ge", 0.2486, 0.7514, 0.2641], ["Ge", 0.5014, 0.9986, 0.2641], ["Ge", 0.7486, 0.2514, 0.2641], ["Ge", 0.5014, 0.4986, 0.2641], ["Ge", 0.7486, 0.7514, 0.2641], ["Ge", 0.3736, 0.1236, 0.22], ["Ge", 0.3736, 0.6236, 0.22], ["Ge", 0.8736, 0.1236, 0.22], ["Ge", 0.8736, 0.6236, 0.22], ["Si", 0.1264, 0.3764, 0.22], ["Si", 0.1264, 0.8764, 0.22], ["Si", 0.6264, 0.3764, 0.22], ["Si", 0.6264, 0.8764, 0.22], ["Si", 0.2486, 0.9986, 0.1768], ["Si", 0.2486, 0.4986, 0.1768], ["Si", 0.7486, 0.9986, 0.1768], ["Si", 0.7486, 0.4986, 0.1768], ["Ge", 0.0014, 0.2514, 0.1768], ["Ge", 0.0014, 0.7514, 0.1768], ["Ge", 0.5014, 0.2514, 0.1768], ["Ge", 0.5014, 0.7514, 0.1768], ["Ge", 0.1264, 0.1236, 0.1326], ["Ge", 0.3736, 0.3764, 0.1326], ["Ge", 0.1264, 0.6236, 0.1326], ["Ge", 0.3736, 0.8764, 0.1326], ["Ge", 0.6264, 0.1236, 0.1326], ["Ge", 0.8736, 0.3764, 0.1326], ["Ge", 0.6264, 0.6236, 0.1326], ["Ge", 0.8736, 0.8764, 0.1326], ["Ge", 0.9956, 0.0023, 0.0877], ["Ge", 0.2515, 0.2493, 0.0843], ["Ge", 0.0058, 0.4965, 0.0859], ["Ge", 0.2488, 0.7491, 0.0867], ["Ge", 0.4962, 0.9995, 0.0856], ["Ge", 0.7463, 0.2532, 0.0864], ["Ge", 0.5025, 0.501, 0.0864], ["Ge", 0.7479, 0.7475, 0.091], ["Ge", 0.3659, 0.1118, 0.0357], ["Ge", 0.3728, 0.624, 0.0412], ["Ge", 0.8648, 0.1226, 0.0419], ["Ge", 0.8622, 0.6172, 0.0465], ["Si", 0.1377, 0.385, 0.0388], ["Si", 0.116, 0.8705, 0.0451], ["Si", 0.6272, 0.3789, 0.0407], ["Si", 0.6233, 0.8645, 0.0478], ["Si", 0.1974, 0.0081, 0.9986], ["Si", 0.289, 0.4843, 0.9931], ["Si", 0.7583, 0.9633, 0.0068], ["Si", 0.7243, 0.5291, 0.9986], ["Ge", 0.0126, 0.2426, 0.0035], ["Ge", 0.9653, 0.7643, 0.0047], ["Ge", 0.4864, 0.2648, 0.9984], ["Ge", 0.515, 0.7358, 0.9969], ["O", 0.6758, 0.669, 0.5659], ["O", 0.2736, 0.8757, 0.6843], ["O", 0.5235, 0.4956, 0.5739], ["O", 0.6678, 0.0959, 0.7402], ["Al", 0.5309, 0.8537, 0.899], ["Al", 0.0052, 0.3089, 0.9024], ["O", 0.6912, 0.9777, 0.6642], ["O", 0.6388, 0.0252, 0.5768], ["O", 0.6112, 0.2271, 0.8536], ["O", 0.3918, 0.3634, 0.4629], ["O", 0.864, 0.8795, 0.9867], ["O", 0.2832, 0.8648, 0.7816], ["Al", 0.09, 0.3998, 0.7725], ["O", 0.1112, 0.12, 0.99], ["O", 0.7709, 0.1219, 0.913], ["O", 0.1967, 0.7346, 0.5968], ["O", 0.0544, 0.575, 0.6536], ["O", 0.4893, 0.3056, 0.6327], ["Al", 0.1306, 0.3367, 0.5969], ["O", 0.783, 0.469, 0.5417], ["O", 0.9086, 0.0745, 0.7622], ["Al", 0.3049, 0.291, 0.8864], ["O", 0.0034, 0.4589, 0.4917], ["O", 0.1236, 0.0309, 0.7223], ["Al", 0.7648, 0.2038, 0.864], ["O", 0.8991, 0.0777, 0.6129], ["Al", 0.4097, 0.9605, 0.6755], ["O", 0.9528, 0.6579, 0.5484], ["O", 0.7827, 0.463, 0.6956], ["O", 0.6777, 0.8231, 0.8907], ["Al", 0.9054, 0.0475, 0.8957], ["Al", 0.0764, 0.1064, 0.7687], ["O", 0.7776, 0.3403, 0.7735], ["O", 0.2347, 0.4541, 0.6047], ["Al", 0.7371, 0.6058, 0.6717], ["O", 0.5074, 0.9275, 0.7186], ["Al", 0.1832, 0.8838, 0.7303], ["Er", 0.0056, 0.1188, 0.6738], ["O", 0.3589, 0.0392, 0.5459], ["O", 0.0355, 0.9751, 0.4976], ["O", 0.1591, 0.3506, 0.8779], ["O", 0.0579, 0.964, 0.8023], ["Er", 0.0952, 0.794, 0.5366], ["O", 0.8491, 0.0811, 0.8433], ["Al", 0.1811, 0.5917, 0.6237], ["O", 0.5791, 0.7666, 0.7883], ["Al", 0.818, 0.7994, 0.8741], ["Al", 0.5007, 0.1041, 0.8512], ["O", 0.6101, 0.2914, 0.7006], ["O", 0.3781, 0.202, 0.8457], ["O", 0.8054, 0.5139, 0.9574], ["Al", 0.6256, 0.0969, 0.9341], ["Al", 0.3016, 0.7827, 0.6375], ["O", 0.4207, 0.1079, 0.6595], ["Al", 0.702, 0.1253, 0.6866], ["O", 0.8295, 0.1902, 0.5492], ["O", 0.1868, 0.6365, 0.8739], ["O", 0.5167, 0.523, 0.4972], ["O", 0.3085, 0.6356, 0.6558], ["O", 0.2201, 0.1897, 0.4829], ["Er", 0.002, 0.1, 0.5482], ["Al", 0.3366, 0.2313, 0.7888], ["O", 0.1143, 0.6625, 0.4678], ["O", 0.1546, 0.2055, 0.5661], ["O", 0.8795, 0.671, 0.698], ["Al", 0.5752, 0.6686, 0.5213], ["Al", 0.912, 0.5845, 0.9274], ["O", 0.8688, 0.3163, 0.8678], ["Er", 0.6139, 0.8488, 0.6016], ["Er", 0.8312, 0.4889, 0.8326], ["O", 0.8286, 0.8476, 0.8194], ["O", 0.7837, 0.3148, 0.4756], ["O", 0.2643, 0.816, 0.5001], ["Al", 0.4254, 0.7833, 0.8059], ["Er", 0.4946, 0.1554, 0.5894], ["O", 0.428, 0.7901, 0.8621], ["O", 0.6178, 0.1282, 0.4583], ["O", 0.1898, 0.9459, 0.9507], ["O", 0.2752, 0.5612, 0.9503], ["O", 0.4702, 0.7677, 0.9428], ["Al", 0.4886, 0.3904, 0.5344], ["O", 0.3793, 0.2853, 0.55], ["Er", 0.9183, 0.4206, 0.644], ["Al", 0.5881, 0.5942, 0.7951], ["O", 0.203, 0.9539, 0.8716], ["O", 0.6738, 0.1836, 0.6343], ["Al", 0.8289, 0.6921, 0.5793], ["Al", 0.1808, 0.069, 0.9112], ["O", 0.0444, 0.93, 0.5797], ["Al", 0.0309, 0.622, 0.7059], ["Al", 0.2104, 0.9711, 0.8172], ["Al", 0.4453, 0.2467, 0.6896], ["O", 0.5547, 0.2243, 0.9508], ["O", 0.4558, 0.9321, 0.4702], ["O", 0.4978, 0.0139, 0.8071], ["O", 0.4071, 0.4153, 0.8795], ["Al", 0.9279, 0.923, 0.6161], ["O", 0.4333, 0.8681, 0.6301], ["O", 0.6033, 0.2847, 0.542], ["O", 0.5751, 0.5126, 0.7474], ["O", 0.8164, 0.8364, 0.5961], ["O", 0.8457, 0.2021, 0.6955], ["O", 0.9383, 0.8933, 0.894], ["O", 0.7532, 0.6232, 0.7914], ["Al", 0.396, 0.9013, 0.5184], ["O", 0.0198, 0.2593, 0.7586], ["O", 0.2181, 0.1173, 0.7955], ["O", 0.4906, 0.7921, 0.5427], ["O", 0.4178, 0.6224, 0.801], ["O", 0.3746, 0.3867, 0.6953], ["O", 0.4588, 0.3448, 0.792], ["O", 0.6615, 0.7099, 0.4785], ["O", 0.8657, 0.8548, 0.4625], ["O", 0.0012, 0.7001, 0.9526], ["Al", 0.9132, 0.8198, 0.7083], ["Al", 0.9018, 0.9808, 0.8059], ["O", 0.6113, 0.512, 0.647], ["Al", 0.1091, 0.499, 0.8645], ["O", 0.0277, 0.4745, 0.8174], ["O", 0.238, 0.3563, 0.7803], ["O", 0.6199, 0.4886, 0.8379], ["Al", 0.9388, 0.4992, 0.5385], ["O", 0.9989, 0.4782, 0.903], ["O", 0.8642, 0.6507, 0.8791], ["O", 0.0359, 0.133, 0.8999], ["Al", 0.5244, 0.0552, 0.755], ["Er", 0.3739, 0.4776, 0.754], ["Er", 0.418, 0.4817, 0.6348], ["O", 0.5301, 0.0182, 0.8971], ["O", 0.6153, 0.6158, 0.9853], ["O", 0.3798, 0.376, 0.9824], ["O", 0.0894, 0.5103, 0.7351], ["O", 0.0057, 0.4202, 0.5796], ["O", 0.0647, 0.7755, 0.7257], ["O", 0.7762, 0.8499, 0.7369], ["Al", 0.6835, 0.5097, 0.5903], ["Al", 0.2812, 0.1758, 0.5328], ["O", 0.0613, 0.2793, 0.6434], ["O", 0.6527, 0.7418, 0.6696], ["O", 0.8149, 0.5895, 0.6206], ["Al", 0.6412, 0.342, 0.647], ["Al", 0.652, 0.8706, 0.7005], ["Er", 0.373, 0.6075, 0.8942], ["Al", 0.6825, 0.4046, 0.7339], ["Al", 0.7349, 0.7745, 0.7837], ["Al", 0.5208, 0.3662, 0.8419], ["O", 0.2814, 0.1775, 0.9217], ["O", 0.9682, 0.2975, 0.9555], ["O", 0.7554, 0.373, 0.6111], ["O", 0.6589, 0.9967, 0.9726], ["Al", 0.859, 0.2214, 0.7515], ["O", 0.9547, 0.9199, 0.6697], ["Er", 0.1137, 0.8016, 0.9059], ["Al", 0.751, 0.3149, 0.5287], ["Al", 0.7564, 0.1211, 0.5926], ["O", 0.4141, 0.165, 0.7414]]}, "definitions": "The barrier for holes is the channel's valence edge less the insulator's, and that for electrons is the insulator's conduction edge less the channel's. By our own rule, the glass's valence edge passes over one filled level for every 20 anions, which in oxides usually puts it 0.2 to 0.7 eV under the highest, and with nitrogen can put it further. Its conduction edge passes over up to as many empty levels that are spread over fewer than ten atoms.", "run_times": ["r²SCAN and HSE06 on the channel's crystal in our DFT code (8 atoms): 227 s on 16 vCPUs (AMD EPYC).", "melt, quench and vibrations of the glass with PET-MAD, 6 runs (115 atoms): 2,138 to 3,420 s each on 4 vCPUs (AMD EPYC).", "r²SCAN relaxation of the glass in our DFT code, 6 runs (115 atoms): 118 to 234 s each on 16 vCPUs (AMD EPYC, Intel Xeon).", "levels of the glass in our DFT code, once with HSE06 and twice with dielectric-dependent PBE0, 6 runs (115 atoms): 159 to 412 s each on 16 vCPUs (AMD EPYC, Intel Xeon).", "melt and quench of the insulator on the channel with PET-MAD, 10 runs (244 atoms): 983 to 1,603 s each on 16 vCPUs (AMD EPYC, Intel Xeon).", "r²SCAN relaxation of the stack in our DFT code, 10 runs (244 atoms): 220 to 540 s each on 16 vCPUs (AMD EPYC, Intel Xeon)."]}